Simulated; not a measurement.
{"formula": "Ba2Ho(BO3)2Cl", "space_group": "P2_1/m", "property": "Bader charges", "method": {"name": "r²SCAN, with Bader's analysis of the density", "program": "our DFT code", "known_error": "In our tests on ten compounds of lanthanides with 4f in the core, our DFT code's charge on the lanthanide was 0.03 to 0.08 e higher than VASP's, and no other element's differed by more."}, "notes": ["A Bader charge is not an oxidation state: in a salt it's usually smaller, and in an alloy it also counts how the atoms share the space.", "Our own script averages the atoms' charges, and gives any maximum of the density on a bond between two like atoms of a non-metal or metalloid to those atoms.", "The remaining notes are on the crystal's structure and ground state.", "Ho is calculated as trivalent, with its 4f electrons held in the core, so their moment and levels are left out. Its PAW file is pslibrary's, regenerated with an added f projector that was set by agreement with VASP.", "The gap in r²SCAN is usually too narrow, but the 4f levels that are left out, above all Pr's and Tb's, can really lie inside a wide gap, and make the real one narrower still."], "structure": {"cell": {"a": 6.412, "b": 5.297, "c": 11.283, "beta": 96.17}, "sites": [["Ba", "2e", 0.0915, 0.25, 0.205], ["Ba", "2e", 0.3433, 0.25, 0.5757], ["Ho", "2e", 0.3484, 0.25, 0.9138], ["B", "2e", 0.6232, 0.25, 0.2733], ["B", "2e", 0.7898, 0.25, 0.9278], ["O", "2e", 0.4761, 0.25, 0.3531], ["O", "2e", 0.9938, 0.25, 0.9075], ["O", "4f", 0.2921, 0.5272, 0.764], ["O", "4f", 0.3255, 0.5303, 0.0649], ["Cl", "2e", 0.8513, 0.25, 0.5869]], "relaxed_in": "r²SCAN", "starting_structure": "a measured one from the Crystallography Open Database"}, "values": {"mean_charges_e": {"Ba": 1.63, "Ho": 2.27, "B": 2.4, "O": -1.58, "Cl": -0.83}, "mean_basin_volumes_Å3": {"Ba": 24.9, "Ho": 12.7, "B": 1.7, "O": 15.4, "Cl": 32.5}}, "ground_state": {"method": "r²SCAN", "program": "our DFT code", "energy_above_hull_meV_per_atom": 0, "magnetic_order_without_4f_moments": "none"}, "run_times": {"this_property": ["Our DFT code, r²SCAN single point with Bader charges (24 atoms, 108 k-points): 18 s on 16 vCPUs (AMD EPYC)."]}}